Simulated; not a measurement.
{"formula": "Sr(VO)2(PO4)2·4H2O", "space_group": "Cc", "property": "band gap and magnetic moments under pressure", "method": {"name": "r²SCAN+U (U = 1 eV on V), from cells of slightly less and more volume with the shape and atoms relaxed, at 0 K", "program": "dft", "known_error": "In our tests of r²SCAN on nine mostly stiff crystals without moments, the gap's dE/d ln V was on average 1.0 eV from the measured one and its dE/dP 7 meV per GPa, though a soft crystal's error per GPa can be many times that, and those tests say nothing of a magnet's slopes."}, "notes": ["The remaining notes are on the crystal's structure and ground state.", "r²SCAN+U can choose the wrong magnetic order, or give one to a crystal that really has none.", "A U can give moments to a compound with one d electron that really has none, as it does the metal SrVO₃, and VO₂, whose ions really pair."], "caution": "Some of these results are doubtful; see the notes after them.", "structure": {"cell": {"a": 9.015, "b": 8.996, "c": 12.818, "beta": 100.49}, "sites": [["Sr", "4a", 0.0035, 0.1902, -0.0018], ["V", "4a", 0.1194, 0.1098, 0.7017], ["V", "4a", 0.1452, 0.3853, 0.2898], ["H", "4a", 0.0543, 0.144, 0.4461], ["H", "4a", 0.2222, 0.5014, 0.4977], ["H", "4a", 0.2018, 0.0682, 0.5032], ["H", "4a", 0.1935, 0.3404, 0.5382], ["H", "4a", 0.2934, 0.3166, 0.9318], ["H", "4a", 0.3383, 0.288, 0.0568], ["H", "4a", 0.4144, -0.004, 0.9296], ["H", "4a", 0.4296, 0.0248, 0.0522], ["P", "4a", 0.3832, 0.3598, 0.7451], ["P", "4a", 0.3828, 0.1403, 0.2428], ["O", "4a", 0.0012, 0.2287, 0.3237], ["O", "4a", 0.096, 0.0874, 0.5108], ["O", "4a", 0.1078, 0.3689, 0.1636], ["O", "4a", 0.1349, 0.1164, 0.8279], ["O", "4a", 0.2104, 0.3957, 0.476], ["O", "4a", 0.2559, 0.315, 0.9981], ["O", "4a", 0.2556, 0.0533, 0.1738], ["O", "4a", 0.2738, 0.2558, 0.673], ["O", "4a", 0.3021, 0.4561, 0.8159], ["O", "4a", 0.3212, 0.2442, 0.3203], ["O", "4a", 0.3854, 0.0405, 0.495], ["O", "4a", 0.4567, 0.4544, 0.6678], ["O", "4a", 0.4623, 0.2278, 0.1643], ["O", "4a", 0.4948, 0.038, 0.3142]], "relaxed_in": "r²SCAN+U (U = 1 eV on V)", "starting_structure": "a calculated one from the Materials Project"}, "values": {"gap_slope_with_pressure_meV_per_GPa": 8.4, "gap_slope_with_log_volume_eV": -0.65, "least_direct_gap_slope_with_log_volume_eV": -0.4, "log_moment_slope_with_log_volume": 0.15, "hydrostatic_bulk_modulus_GPa": 77.4}, "ground_state": {"method": "r²SCAN+U", "program": "dft", "energy_above_hull_meV_per_atom": 0, "band_gap_eV": 2.11, "magnetic_order": "ferromagnetic", "kind_of_order_is_decided_in_this_method": false}, "notes_on_the_results": {"notes": ["With 2% less and more volume (steps of 0.02 in ln V), and the shape and atoms relaxed, in the same magnetic order, the pressure changes by +1.62 and −1.47 GPa, which is a bulk modulus of 77.4 GPa. Each 1% of volume changes a by 0.24%, b by 0.24% and c by 0.51%, and the angles too.", "The r²SCAN+U gap changes by +15 meV when squeezed and by −11 meV when stretched, so dE/d ln V is −0.65 eV and dE/dP is 8.4 meV per GPa.", "The least direct gap changes by +9 meV when squeezed and by −7 meV when stretched, so its dE/d ln V is −0.40 eV and its dE/dP is 5.2 meV per GPa.", "The integral of the spin density's size, which is 0.10 μB per atom, changes by −0.29% when squeezed and by +0.31% when stretched, so d ln m/d ln V is 0.15. The net moment doesn't change.", "A slope of under 1 eV in the volume is within the method's error, so even its sign is unsure.", "The remaining notes are on the crystal's structure and ground state.", "The magnetic order is undecided, since the lowest states are too close to rank with confidence.", "The gap depends on the order: in r²SCAN+U and on the same k-points, another state, with opposed spins and no net moment, has a gap that is 0.23 eV wider."]}, "run_times": {"this_property": ["r²SCAN+U relaxation in a fixed cell, 9 runs (54 atoms, 72 k-points, spin-polarised): from 2.2 min (2 steps) to 3.9 min (6 steps) on 16 vCPUs, summing to 24 min.", "r²SCAN+U single point with band energies, 3 runs (54 atoms, 72 k-points, bands at 47 k-points, spin-polarised): 89 s to 1.9 min each on 16 vCPUs, summing to 5.1 min.", "Together these used 7.8 vCPU-hours."]}}